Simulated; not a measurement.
{"formula": "La3Mg2Au3Tl", "space_group": "Amm2", "property": "vacancy", "of": {"defect": "La vacancy", "site": ["La", "2a", 0, 0, 0], "charge": 0}, "method": {"name": "r²SCAN supercell, relaxed in a fixed cell", "program": "dft", "known_error": "In 25 pure metals the vacancy's energy was 0.3 eV from the measured one on average and up to 1.1 eV off; no alloy or metallic compound was checked, and of magnetic compounds only two oxides, whose O vacancies were 0.3 and 0.9 eV too high."}, "notes": ["It is in a supercell of 54 atoms that repeats every 11.5 Å.", "Its cell was run without spin, so no moment was looked for.", "In the compound the chemical potential of La is at most its element's, and wherever it is lower, the vacancy costs less by as much.", "An element's sites are numbered in the order in which the structure lists them.", "The values leave out spin–orbit coupling."], "values": {"formation_energy_with_its_atom_put_in_its_element_eV": 2.73, "the_same_with_no_atom_moved_eV": 2.97, "element_as": "double hcp La (space group P6_3/mmc)", "change_of_net_moment_muB": null}, "structure": {"cell": {"a": 4.218, "b": 13.574, "c": 8.03}, "sites": [["La", "2a", 0, 0, 0], ["La", "4d", 0, 0.2027, 0.3698], ["Mg", "4e", 0.5, 0.1198, 0.6993], ["Au", "2a", 0, 0, 0.6084], ["Au", "4e", 0.5, 0.1736, 0.0661], ["Tl", "2b", 0.5, 0, 0.3356]], "relaxed_in": "r²SCAN", "starting_structure": "a guess, made by putting other elements into another crystal's structure, and relaxing or resizing it with learned potentials"}, "ground_state": {"method": "r²SCAN", "program": "dft", "energy_above_hull_meV_per_atom": 0, "magnetic_order": "none"}, "notes_on_the_results": {"notes": ["Of the sites that DFT relaxed, the cheapest is La1.", "Relaxing moves the nearest atoms: 5 Au by 0.07 to 0.22 Å outwards; 2 Tl by 0.10 Å inwards on average; 4 Mg by 0.15 Å inwards.", "A learned potential (PET-OMat) gave DFT its first guesses. It also pushed the atoms around this vacancy to look for other minima, and the lowest that it reached in that way led DFT to a higher form. Also relaxed: La1 from a pushed guess, 0.10 eV higher (its largest move is Au's 2.17 Å and its shortest new contact is Au–Au at 3.55 Å); La2, 0.14 eV higher (its largest move is Mg's 0.19 Å)."]}, "run_times": {"this_property": ["The learned potential PET-OMat, relaxations of a supercell with a vacancy (53 atoms, 2 defect positions): 31 s on 16 vCPUs (AMD EPYC).", "r²SCAN relaxation in a fixed cell, 4 runs (12 k-points): from 41 s to 84 s (both of those: 53 atoms, 4 steps) on 16 vCPUs, summing to 4.7 min.", "r²SCAN single point, 6 runs: from 17 s (53 atoms, 12 k-points) to 7.5 min (53 atoms, 100 k-points) on 16 vCPUs, summing to 21 min.", "r²SCAN single point (9 atoms, 72 k-points): 18 s on 4 vCPUs (Intel Xeon).", "Together these used 7.0 vCPU-hours.", "Its runs, timed or not, include those on the perfect crystal, but not any shared ones behind its element's energy."]}}